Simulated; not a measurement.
{"formula": "CoPTe", "space_group": "Pca2_1", "property": "band gap", "method": {"name": "HSE06, without phonons or spin–orbit coupling, but for the values that name the coupling", "program": "dft", "known_error": "In our tests on eight compounds of Cr, Fe, Co or Ni without moments, HSE06's gap was always wider than the measured one, by 0.5 to 2.3 eV, about as much as it lay above plain r²SCAN's."}, "notes": ["If this gap lies between the filled and the empty d levels of Co, HSE06 may overstate it, since in pyrite it sets such levels over 1 eV farther apart than GW does (Zhang and Jiang, 2021, Front. Chem. 9, 747972).", "HSE06's band edges were sought on its k-mesh, at points where the ground state's bands lie at or near their edges, and where its own levels pointed to a narrower gap. So a place that symmetry doesn't fix is usually taken from those bands, and is only rough.", "The change that spin–orbit coupling makes to the gap is from HSE06 made self-consistent with it.", "Coordinates of k are in the reciprocal axes of the conventional cell."], "caution": "The crystal's structure or ground state is in some doubt; see the notes after the results.", "values": {"band_gap_eV": 1.07, "gap_type": "indirect", "valence_top_at": "near k = (0.38, 0.35, 0)", "conduction_bottom_at": "Γ", "least_direct_gap_eV": 1.3, "least_direct_gap_at": "near k = (0, 0.27, 0)", "band_gap_with_spin_orbit_eV": 1.01, "least_direct_gap_with_spin_orbit_eV": 1.18}, "structure": {"cell": {"a": 5.842, "b": 5.865, "c": 5.846}, "sites": [["Co", "4a", -0.0196, 0.2782, 0], ["P", "4a", 0.1271, 0.6148, 0.1336], ["Te", "4a", 0.1193, 0.139, 0.3858]], "relaxed_in": "r²SCAN", "starting_structure": "a guess, made by putting other elements into a known structure and scaling its cell"}, "ground_state": {"method": "r²SCAN", "program": "dft", "energy_above_hull_meV_per_atom": 113, "band_gap_eV": 0.52, "band_gap_with_spin_orbit_eV": 0.47, "magnetic_order": "none"}, "notes_on_the_results": {"notes": ["The remaining notes are on the crystal's structure and ground state.", "Another structure of this formula, one built by analogy with a form of CoPSe, in space group Pbca, lies 58 meV per atom below the crystal."]}, "run_times": {"this_property": ["HSE06 single point with band energies, 2 runs (12 atoms): 13 s (3×3×3 k-mesh, bands at 3 k-points) and 54 s (5×5×5 k-mesh, bands at 14 k-points) on 16 vCPUs (AMD EPYC).", "HSE06+SOC single point with band energies (12 atoms, 3×3×3 k-mesh, bands at 3 k-points): 63 s on 16 vCPUs (AMD EPYC).", "Together these used 35 vCPU-minutes."]}}